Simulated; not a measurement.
{"formula": "CaPtO3", "space_group": "Pnma", "property": "refractive index and optical absorption", "method": {"name": "r²SCAN by independent particles, moved to HSE06's gap, without excitons, local fields, phonons or spin–orbit coupling", "program": "dft", "known_error": "In our tests on 54 crystals with direct gaps over 1.2 eV, it missed the refractive index measured below the gap by 3% on average, while Abbe numbers were about a quarter too high, and absorption near the edge was often only half the measured."}, "notes": ["The onsets share the error of HSE06's gap. We have no test on such crystals, and in our tests on nine compounds of Pd, Pt or Ir without moments, none an oxide, fluoride or chloride, HSE06 missed the measured gap by 0.3 eV on average, either way."], "caution": "Some of these results are doubtful; see the notes after them.", "values": {"refractive_index_at_long_wavelengths": 2.78, "electronic_permittivity": 7.72, "refractive_index_at_589_nm": 3.14, "refractive_index_at_589_nm_by_polarisation": {"along a": 3.25, "along b": 3.03, "along c": 3.14}, "birefringence_at_long_wavelengths": 0.138, "birefringence_at_589_nm": 0.225, "abbe_number": null, "onset_of_direct_absorption_at_1_per_μm_eV": 2.37, "onset_above_band_gap_eV": 0.17, "onset_of_direct_absorption_at_10_per_μm_eV": 2.79, "direct_absorption_at_589_nm_per_μm": 0, "efficiency_of_an_ideal_solar_cell_0.5_μm_thick_by_direct_absorption_percent": 14.2}, "structure": {"cell": {"a": 5.652, "b": 7.673, "c": 5.333}, "sites": [["Ca", "4c", 0.0703, 0.25, 0.4775], ["Pt", "4a", 0, 0, 0], ["O", "4c", 0.4575, 0.25, 0.6153], ["O", "8d", 0.1957, 0.5566, 0.6876]], "relaxed_in": "r²SCAN", "starting_structure": "a calculated one from the Open Quantum Materials Database"}, "ground_state": {"method": "r²SCAN", "program": "dft", "energy_above_hull_meV_per_atom": 52, "magnetic_order": "none"}, "notes_on_the_results": {"notes": ["Every transition is moved up by 1.16 eV, which makes the least direct gap 2.19 eV, as in HSE06. That is also its band gap.", "The transition across r²SCAN's least direct gap, at Γ, is forbidden or nearly so: its Kane energy 2|p|²/m is under 0.01 eV. No transition at that point up to 3.0 eV higher has a mean Kane energy of 1 eV.", "The polarisations' onsets lie close together: their spread, from where one reaches 1 per μm to where all do, is 0.05 eV.", "Up to 9 eV, the mean ε₂, smoothed by 0.1 eV, has peaks of 14 at 3.6 eV and 5.6 at 6.4 eV.", "The mean index rises by 0.4399 from 656 to 486 nm, for an Abbe number of 4.9, which doesn't count, since the crystal absorbs at or near those wavelengths.", "Sunlight (AM1.5G) offers 10.7 mA/cm² above the band gap of 2.19 eV, of which a film 500 nm thick on a mirror, with no reflection at its front, absorbs 8.2. With only the radiative loss of a perfect absorber with that gap, a film's efficiency would be 14.2%. That is as uncertain as the absorption near the edge.", "The shift exceeds the gap that it corrects, so the strength of the absorption near the edge is uncertain. If p, d or f levels of Pt form a band edge, spin–orbit coupling mixes them, which can brighten a weak or forbidden transition, though not one that parity forbids.", "Spin–orbit coupling, which is left out, narrows the least direct gap by 0.13 eV, and may move the onsets by as much. The absorption at 589 nm could then be much stronger.", "The remaining notes are on the crystal's structure and ground state.", "The crystal lies 52 meV per atom above another structure of this formula, a measured one (COD 9010961) in space group Cmcm.", "In our tests on compounds of Rh, Ir, Pd, Pt or Au with oxygen or a halogen, so narrow a gap in r²SCAN was typically 45 to 65% narrower than HSE06's, which may itself be too wide."]}, "run_times": {"this_property": ["HSE06 single point with band energies (20 atoms, 64 k-points, bands at 2 k-points): 62 s on 16 vCPUs (Intel Xeon).", "r²SCAN single point with independent-particle optics (20 atoms, 72 k-points, 36-point k-mesh for the optics, 186 bands, k·p interpolation between the k-points): 2.4 min on 4 vCPUs (Intel Xeon).", "r²SCAN single point with independent-particle optics (20 atoms, 72 k-points, 1 k-point for the optics, 66 empty bands): 32 s on 4 vCPUs (Intel Xeon).", "Together these used 28 vCPU-minutes."]}}